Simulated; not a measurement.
{"what": "The passage of one Li atom through monolayer 1H-NbS₂ with one S vacancy in the upper face.", "series": ["Metals through monolayer 1H-NbS₂ with one S vacancy in the upper face (the metal changes)", "Li through openings in monolayer 1H-NbS₂ (the opening changes)", "Li through sheets with one chalcogen vacancy in the upper face (the sheet changes)"], "method": "Plane-wave PAW DFT in our DFT code, with a smooth cutoff about 330 eV, Gaussian smearing of 0.1 eV, a dipole correction and a search for lower electronic states at each minimum and top. Structures, and every value that names no other method, are from rev-vdW-DF2 on a shifted 2×2 k-mesh, at its own lattice constant. The values of r²SCAN+rVV10, RPBE are single points at those structures, and not their own minima or saddles. RPBE has no dispersion. In our tests r²SCAN+rVV10 made cells of this sheet magnetic with no guest, which is probably false and makes that method's values noisy. Each value under energies includes the change that rev-vdW-DF2 gave on a shifted 4×4 k-mesh. The periodic cell is neutral, with one guest, and the sheet free-standing, with no substrate, metal film or field. Energies are static, with no zero-point or thermal terms, and with collinear spin and no spin–orbit coupling.", "search": "The learned potential PET-MAD-S 1.6 proposed the structures: it dropped the atom on up to ten spots of each face (or of one, where they're alike) and put it at 16 random places in the sheet, all within 2.5 Å of the defect's middle, and relaxed 14 ways through, of which 2 had their minima relaxed in DFT. The minima and tops given here were then relaxed in rev-vdW-DF2, with every atom free and the cell fixed, the tops by a climbing elastic band. The atom was also dropped into the widest channel in rev-vdW-DF2 itself. The path is the lowest over all those hops, which may be joined through copies by symmetry. Hops that looked far lower than the highest weren't climbed. No path was tried on which the atom stays behind in place of one of the sheet's, so a lower route may exist.", "lab_check": "The barriers are unchecked, as we found no measured one for a metal's passage through a known opening. Against related measurements, mostly on supported sheets or bulk crystals, r²SCAN+rVV10 missed two of our marks. Taking a top under the free atom's energy plus 0.3 eV as passable, it gave 4 of 5 reported outcomes (3 of them inferred with DFT's help), but not the only one that was blocked, Au at bilayer silica. For K on graphene it gave a binding 46% (0.46 eV) stronger, and a height just over 7% lower, than those on graphite, against marks of 25% and 7%. It met our marks on 6 bond lengths in graphene's holes (1.2% off on average; 4 are EXAFS fits of N-doped carbon powders) and on adatoms' sites and magnetism (5 of 6 right, but not Co's site).", "known_errors": "The search can miss a lower path or minimum. A second one, with other random starts and twice the effort, moved 5 of 58 random cases' barriers by over 0.1 eV: one down by 0.4 eV (53%), and four up by 8 to 14%. Another learned potential led DFT to a barrier over 0.1 eV lower in 2 of 27 (by 4 to 5%), and to such a deeper minimum in 1 of 28 (by 7% of its binding). Cells about twice as large moved 10 barriers by 0.05 eV on average (1.5% of their mean, but 45% of the smallest), and their binding energies by up to 7%, though the cases that depend most on the k-mesh weren't among them. In 4 cases VASP, on the same structures, differed by up to 0.02 eV in the barrier (at most 8%) and up to 0.13 eV in the binding energy (29% of that one).", "definitions": "A minimum counts if the guest has pulled none of the sheet's atoms from its place and lies within 3.3 Å of the defect's axis, or else only where no other was found. A landing is the lowest such one that an atom dropped from that side relaxed into, which can lie within the sheet, or at which the proposed paths stopped at over 2.1 Å from the middle on that side, if the way from there has the same top. A barrier is the path's top over that landing, so it leaves out the energy to get away again afterwards. The binding energy is the free atom's and the empty sheet's, less that of the deepest minimum that counts, which needn't lie on the path. A height is over the sheet's middle plane, as that lies about the atom. The solid metal is bcc Li.", "empty_sheet": {"cell": "Nb16S31", "unstrained_lattice_constant_A": 3.332, "faces_are_alike": false, "widest_straight_channel_radius_to_the_nuclei_A": 1.91, "cell_moment_muB": {"rev-vdW-DF2": 0.0, "r²SCAN+rVV10": 0.02, "RPBE": 0.0}, "work_function_of_the_upper_face_eV": 6.08, "about": "This is the lowest form that was found from starts near the plain cut. One whose atoms have hopped to other sites could be lower.", "largest_move_as_the_opening_relaxed_A": 0.56}, "free_atom_moment_muB": {"rev-vdW-DF2": 1.0, "r²SCAN+rVV10": 1.0, "RPBE": 1.0}, "outcome": "On the way from below the atom meets a trap, out of which it has to climb about 3.3 eV in rev-vdW-DF2, more than the barrier from that side.", "energies": {"barrier_from_above_eV": {"rev-vdW-DF2": 3.3, "r²SCAN+rVV10": 3.5, "RPBE": 3.06}, "barrier_from_below_eV": {"rev-vdW-DF2": 3.07, "r²SCAN+rVV10": 3.28, "RPBE": 2.85}, "binding_energy_eV": {"rev-vdW-DF2": 3.49, "r²SCAN+rVV10": 3.63, "RPBE": 3.24}, "top_over_the_free_atom_eV": {"rev-vdW-DF2": -0.2, "r²SCAN+rVV10": -0.13, "RPBE": -0.18}, "deepest_minimum_over_the_solid_metal_eV": {"rev-vdW-DF2": -1.93}, "top_over_the_solid_metal_eV": {"rev-vdW-DF2": 1.36}, "deepest_minimum_over_an_adatom_on_the_perfect_sheet_eV": {"rev-vdW-DF2": 0.27, "r²SCAN+rVV10": 0.03, "RPBE": 0.19}, "top_over_an_adatom_on_the_perfect_sheet_eV": {"rev-vdW-DF2": 3.56, "r²SCAN+rVV10": 3.53, "RPBE": 3.25}}, "agreement": {"barrier_from_above": "The 3 functionals span 0.44 eV (13% of rev-vdW-DF2's value), and agree on the sign.", "binding_energy": "The 3 functionals span 0.39 eV (11% of rev-vdW-DF2's value), and agree on the sign.", "top_over_the_free_atom": "The 3 functionals span 0.07 eV (35% of rev-vdW-DF2's value), and agree on the sign."}, "rates": {"about": "log₁₀ of the passages a second of an atom at the upper landing, by Arrhenius's law with an assumed, and not calculated, attempt frequency of 10¹³ per second. It leaves out getting away on the far side, and the atom's leaving by easier ways.", "at_100_C": {"rev-vdW-DF2": -31.6, "r²SCAN+rVV10": -34.3, "RPBE": -28.3, "spread_in_decades": 5.9}, "at_400_C": {"rev-vdW-DF2": -11.7, "r²SCAN+rVV10": -13.2, "RPBE": -9.9, "spread_in_decades": 3.3}}, "landing_from_above": {"height_A": 3.03, "nearest_neighbours_A": {"S": [2.36, 2.42, 2.42], "Nb": [3.05]}, "guest_hirshfeld_moment_muB": 0.0, "guest_bader_charge_e": 0.9, "largest_move_of_a_sheet_atom_A": 0.05, "cell_moment_muB": {"rev-vdW-DF2": 0.0, "r²SCAN+rVV10": 0.32, "RPBE": 0.0}, "work_function_of_the_upper_face_eV": 5.35}, "landing_from_below": {"height_A": -2.78, "nearest_neighbours_A": {"S": [2.36, 2.36, 2.48]}, "guest_hirshfeld_moment_muB": 0.0, "guest_bader_charge_e": 0.9, "largest_move_of_a_sheet_atom_A": 0.04, "cell_moment_muB": {"rev-vdW-DF2": 0.0, "r²SCAN+rVV10": 0.63, "RPBE": 0.0}, "work_function_of_the_upper_face_eV": 6.04}, "top_of_the_path": {"height_A": 0.25, "nearest_neighbours_A": {"S": [2.25, 2.27], "Nb": [2.82]}, "guest_hirshfeld_moment_muB": 0.0, "guest_bader_charge_e": 0.86, "sheet_bonds_opened": ["Nb–S from 2.38 to 4.71 Å", "Nb–S from 2.42 to 4.21 Å", "Nb–S from 2.50 to 4.68 Å"], "sheet_bonds_made": ["Nb–S from 5.15 to 2.75 Å", "Nb–S from 3.96 to 2.42 Å"], "largest_move_of_a_sheet_atom_A": 2.43, "cell_moment_muB": {"rev-vdW-DF2": 0.0, "r²SCAN+rVV10": 1.21, "RPBE": 0.0}, "work_function_of_the_upper_face_eV": 5.72, "energy_of_bending_the_sheet_alone_eV": 3.04}, "path": {"about": "From above to below, in rev-vdW-DF2, without the finer mesh. Energies count from the landing from above, and the images' include the smearing's entropy.", "steps": [{"minimum_eV": 0.0, "height_A": 3.03, "nearest_neighbours_A": {"S": [2.36, 2.42, 2.42], "Nb": [3.05]}}, {"hop": "not climbed, as it looked far lower than the highest"}, {"minimum_eV": 0.03, "height_A": 2.94, "nearest_neighbours_A": {"S": [2.35, 2.39, 2.4]}}, {"hop": "not climbed, as it looked far lower than the highest"}, {"minimum_eV": 0.22, "height_A": 2.72, "nearest_neighbours_A": {"S": [2.36, 2.36, 2.48]}}, {"hop": "not climbed, as it looked far lower than the highest"}, {"minimum_eV": 1.48, "height_A": 2.41, "nearest_neighbours_A": {"S": [2.39, 2.39, 2.53]}}, {"hop": "climbed", "top_eV": 3.33, "images_height_A": [2.41, 2.21, 0.25, -1.07, -2.48, -3.01, -3.11, -3.04, -2.78], "images_eV": [1.48, 2.51, 3.32, 2.96, 0.66, 0.26, 0.38, 0.0, 0.23], "images_cell_moment_muB": [0, 0, 0, 0, 0, 0, 0, 0, 0], "its_dips_relaxed": [{"minimum_eV": 0.01, "height_A": -2.97, "nearest_neighbours_A": {"S": [2.36, 2.39, 2.39]}}, {"minimum_eV": 0.0, "height_A": -3.04, "nearest_neighbours_A": {"S": [2.37, 2.42, 2.42], "Nb": [3.06]}}]}, {"minimum_eV": 0.22, "height_A": -2.78, "nearest_neighbours_A": {"S": [2.36, 2.36, 2.48]}}], "crosses_this_far_from_the_axis_A": 1.4, "higher_paths_tops_eV": [3.74]}, "structures": {"about": "Cartesian positions in Å, from rev-vdW-DF2, of the guest and of 24 of the sheet's atoms about its way.", "cell": [[13.329, 0.0, 0.0], [-6.664, 11.543, 0.0], [0.0, 0.0, 17.0]], "empty": ["Nb -1.89 1.09 -0.05", "S 0.00 0.00 -1.00", "Nb -3.37 3.80 0.00", "S -1.65 2.89 1.57", "S -1.70 2.93 -1.62", "Nb 0.01 -2.19 -0.06", "S 1.67 -2.87 1.56", "S 1.69 -2.93 -1.63", "Nb 1.90 1.09 -0.06", "S 3.32 -0.01 1.56", "S 3.38 0.00 -1.63", "Nb 0.00 3.83 -0.02", "S 1.65 2.88 1.57", "S 1.69 2.93 -1.63", "Nb 3.33 -1.92 -0.03", "Nb -4.98 1.02 0.00", "S -3.33 -0.01 1.57", "S -3.38 0.00 -1.62", "S -5.02 2.90 1.59", "S -5.03 2.90 -1.58", "Nb -1.61 -4.82 0.00", "Nb -3.31 -1.92 -0.02", "S -1.67 -2.87 1.57", "S -1.69 -2.93 -1.63"], "landing_from_above": ["Li -3.39 -1.96 3.01", "Nb -1.86 1.08 -0.07", "S 0.01 0.01 -1.05", "Nb -3.37 3.80 0.01", "S -1.64 2.87 1.56", "S -1.70 2.93 -1.62", "Nb 0.01 -2.15 -0.07", "S 1.67 -2.85 1.56", "S 1.68 -2.94 -1.62", "Nb 1.89 1.09 -0.06", "S 3.32 -0.01 1.56", "S 3.39 0.00 -1.63", "Nb 0.00 3.82 -0.03", "S 1.65 2.88 1.56", "S 1.70 2.94 -1.63", "Nb 3.31 -1.91 -0.03", "Nb -4.99 1.01 0.00", "S -3.32 0.00 1.58", "S -3.39 0.01 -1.61", "S -5.01 2.89 1.60", "S -5.02 2.90 -1.58", "Nb -1.62 -4.83 0.00", "Nb -3.32 -1.92 -0.04", "S -1.66 -2.87 1.58", "S -1.69 -2.94 -1.61"], "landing_from_below": ["Li -1.52 -0.88 -2.76", "Nb -1.88 1.11 -0.03", "S 0.01 0.01 -1.02", "Nb -3.37 3.80 0.00", "S -1.65 2.89 1.58", "S -1.69 2.93 -1.62", "Nb 0.01 -2.18 -0.03", "S 1.67 -2.88 1.57", "S 1.69 -2.93 -1.62", "Nb 1.89 1.10 -0.03", "S 3.33 -0.02 1.58", "S 3.38 0.00 -1.61", "Nb 0.00 3.83 -0.02", "S 1.65 2.89 1.58", "S 1.69 2.93 -1.61", "Nb 3.31 -1.91 -0.02", "Nb -4.98 1.01 0.00", "S -3.33 -0.02 1.55", "S -3.40 0.01 -1.64", "S -5.01 2.89 1.58", "S -5.02 2.90 -1.59", "Nb -1.61 -4.82 0.00", "Nb -3.32 -1.92 -0.03", "S -1.68 -2.88 1.56", "S -1.69 -2.96 -1.65"], "top_of_the_path": ["Li -1.36 0.42 0.65", "Nb -2.74 2.70 1.58", "S 0.05 -0.04 -1.05", "Nb -3.77 3.96 -0.76", "S -0.85 3.05 2.78", "S -1.72 2.68 -0.59", "Nb 0.06 -2.25 -0.31", "S 1.68 -2.97 1.40", "S 1.75 -3.02 -1.80", "Nb 1.97 0.97 -0.13", "S 3.38 -0.13 1.48", "S 3.39 -0.07 -1.73", "Nb 0.15 3.89 0.52", "S 1.92 2.70 1.68", "S 1.55 2.95 -1.42", "Nb 3.37 -2.02 -0.13", "Nb -5.09 0.86 -0.19", "S -3.37 0.36 1.70", "S -3.30 -0.04 -1.57", "S -5.12 2.91 1.21", "S -5.26 2.67 -2.00", "Nb -1.65 -4.89 -0.11", "Nb -3.39 -1.92 -0.12", "S -1.60 -2.78 1.40", "S -1.74 -2.96 -1.73"]}, "run_times": ["relaxation with rev-vdW-DF2 in our DFT code (3 atoms): 11 s on 8 vCPUs (AMD EPYC).", "starting structures, relaxed by the learned potential PET-MAD-S 1.6 (47 atoms): 49 s on 4 vCPUs (AMD EPYC).", "rev-vdW-DF2 relaxations in our DFT code, with searches for lower electronic states, 28 runs (47 to 48 atoms): 53 to 281 s each on 16 vCPUs (AMD EPYC, AMD EPYC 9755, Intel Xeon, Intel Xeon 6975P-C).", "a search for resting places and paths, by the learned potential PET-MAD-S 1.6 (48 atoms): 416 s on 8 vCPUs (Intel Xeon).", "rev-vdW-DF2 climbing elastic band in our DFT code, with a search for lower electronic states at its top, 2 runs (48 atoms): 192 to 664 s each on 16 vCPUs (AMD EPYC, AMD EPYC 9755).", "single points in our DFT code, with searches for lower electronic states, by rev-vdW-DF2, r²SCAN+rVV10, RPBE, 5 runs (1 to 48 atoms): 37 to 2,075 s each on 16 vCPUs (AMD EPYC, Intel Xeon).", "single points in our DFT code, with searches for lower electronic states, by rev-vdW-DF2 (47 atoms): 57 s on 16 vCPUs (AMD EPYC).", "rev-vdW-DF2 relaxation of the solid metal in our DFT code (1 atoms): 13 s on 8 vCPUs (Intel Xeon)."]}